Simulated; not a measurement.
{"formula": "Hf3TiO8", "space_group": "I-42m", "property": "Bader charges", "method": {"name": "r²SCAN, with Bader's analysis of the density", "program": "our DFT code", "known_error": "In our tests on over 100 crystals, our DFT code's and VASP's mean charges of an element differed by 0.01 e in the median, and by about 0.3 e at most, in perchlorates, where our DFT code's match a calculation with all the electrons."}, "notes": ["Sites are numbered by element in the order of the structure's list, and are given only where an element's atoms differ by 0.05 e or more.", "A Bader charge is not an oxidation state: in a salt it's usually smaller, and in an alloy it also counts how the atoms share the space.", "Our own script averages the atoms' charges, and gives any maximum of the density on a bond between two like atoms of a non-metal or metalloid to those atoms.", "The values leave out spin–orbit coupling.", "The remaining notes are on the crystal's structure and ground state.", "In a wide-gap oxide of Ti, V, Nb, Ta, Mo or W, the gap in r²SCAN is typically 0 to 15% below the measured edge of absorption, by our tests."], "structure": {"cell": {"a": 5.012, "c": 10.408}, "sites": [["Hf", "2a", 0, 0, 0], ["Hf", "4d", 0, 0.5, 0.25], ["Ti", "2b", 0, 0, 0.5], ["O", "8i", 0.208, 0.208, 0.1572], ["O", "8i", 0.2238, 0.2238, 0.4084]], "relaxed_in": "r²SCAN", "starting_structure": "an ordered model of a disordered alloy, made by putting other elements into a structure from the Materials Project or the Crystallography Open Database and relaxing it with the learned potential PET-OMat"}, "values": {"mean_charges_e": {"Hf": 2.75, "Ti": 2.31, "O": -1.32}, "charges_of_unlike_sites_e": {"O1": -1.35, "O2": -1.29}, "mean_basin_volumes_Å3": {"Hf": 9.7, "Ti": 7.2, "O": 11.8}}, "ground_state": {"method": "r²SCAN", "program": "our DFT code", "energy_above_hull_meV_per_atom": 35, "magnetic_order": "none"}, "run_times": {"this_property": ["Our DFT code, r²SCAN single point with Bader charges (12 atoms, 288 k-points): 13 s on 4 vCPUs (AMD EPYC)."]}}